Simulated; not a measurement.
{"formula": "Lu2Ru2O7", "space_group": "Fd-3m", "property": "surface energy and band edges", "of": {"face": "(1 0 0)", "termination": "half a plane of Lu2Ru2, with O at 0.88 Å beneath it as cut"}, "method": {"name": "r²SCAN on a slab", "program": "dft", "known_error": "Magnets with a gap are untested, and on ten faces of other crystals ionisation energies were on average 0.8 eV too low in r²SCAN and 0.4 eV off in HSE06, and up to 1.7 and 1.1 too low."}, "notes": ["The slab was started in the crystal's magnetic order, and no other was tried at the face.", "The moments are sizes, for each element's outermost atoms, however deep those lie. Each is within a sphere whose radius is about 0.4 of its atom's shortest bond, so a change in that bond at the face changes the value by that alone.", "The cut leaves half of one plane on each side, and a face that ends in a whole plane can have very different values.", "The cut breaks 15.8 Lu–O (2.18 to 2.42 Å) and 11.9 Ru–O (1.98 to 2.00 Å) bonds per nm², for the two new faces together.", "The slab's atoms weren't shaken in DFT, so any distortion that orders the orbitals at the face may have been missed. In our tests with a U on six faces whose ions have a choice of orbitals, shaking lowered two surface energies, by 12 and 23%.", "The slab is bare and stoichiometric. A learned potential (PET-OMat) chose its cut and starting positions, from which r²SCAN relaxed it, with its middle held. A reconstruction may have been missed.", "The remaining notes are on the crystal's structure and ground state.", "r²SCAN can choose the wrong magnetic order, or give one to a crystal that really has none."], "caution": "Some of these results are doubtful; see the notes after them.", "values": {"surface_energy_J_per_m2": 2.18, "ionisation_energy_eV": 3.58, "electron_affinity_eV": 3.45, "gap_at_face_eV": 0.12, "tensile_surface_stress_averaged_over_directions_N_per_m": -1.3, "outer_atoms_move_out_from_slab_middle_A": {"Lu": -0.48, "Ru": -0.9}, "moment_within_spheres_of_topmost_atoms_μB": {"Ru": 0.0}, "their_moment_within_spheres_in_the_crystal_μB": {"Ru": 1.18}}, "structure": {"origin_choice": 2, "cell": {"a": 10.051}, "sites": [["Lu", "16c", 0, 0, 0], ["Ru", "16d", 0.5, 0.5, 0.5], ["O", "8a", 0.125, 0.125, 0.125], ["O", "48f", 0.4111, 0.125, 0.125]], "relaxed_in": "r²SCAN", "starting_structure": "a calculated one from the Materials Project", "slab": {"atoms": 132, "thickness_A": 30.1, "surface_cell": {"a": 7.11, "b": 7.11, "gamma": 90.0}}}, "ground_state": {"method": "r²SCAN", "program": "dft", "energy_above_hull_meV_per_atom": 0, "magnetic_order": "antiferromagnetic", "kind_of_order_is_decided_in_this_method": false}, "notes_on_the_results": {"notes": ["Relaxing moves O atoms by up to 1.1 Å, so the values are of a face that has rearranged, and may no longer end as it was cut.", "A calculation of the band edges in HSE06 failed.", "The remaining notes are on the crystal's structure and ground state.", "The magnetic order is undecided, since the states that were compared may fill their orbitals differently.", "In its magnetic order, a distortion shifts atoms by up to 0.02 Å, which is averaged out in the structure that is given.", "Without a U, the gap in r²SCAN of a compound with moments on an open d shell can be several times too narrow.", "The ground state leaves out spin–orbit coupling, which is strong on Ru, and can change or remove the moments, and with them the order and any gap."]}, "run_times": {"this_property": ["The learned potential PET-OMat, first guess at the structure, which DFT may not use (44 atoms): 7 s on 4 vCPUs (Intel Xeon).", "The learned potential PET-OMat, screening and relaxations of candidate slabs, 6 runs: from 10 s (at most 96 atoms) to 12 min (at most 177 atoms, 4 faces) on 16 vCPUs, summing to 24 min.", "r²SCAN single point, 12 runs (spin-polarised): from 97 s (44 atoms, 4×4×4 k-mesh) to 2.1 h (132 atoms, 12 k-points, cell with vacuum) on 16 vCPUs (AMD EPYC), summing to 4.6 h.", "r²SCAN single point, 7 runs (spin-polarised): from 13 min (44 atoms, 480 k-points) to 8.0 h (264 atoms, 6 k-points, cell with vacuum) on 32 vCPUs, summing to 15 h.", "r²SCAN relaxation in a fixed cell, 5 runs (spin-polarised, cell with vacuum): from 1.8 h (88 atoms, 12 k-points, 11 steps) to 8.0 h (132 atoms, 12 k-points, 11 steps) on 16 vCPUs (AMD EPYC), summing to 18 h.", "r²SCAN relaxation in a fixed cell, 2 runs (132 atoms, spin-polarised, cell with vacuum): 1.8 h (16 k-points, 7 steps) and 8.5 h (24 k-points, 11 steps) on 32 vCPUs (AMD EPYC).", "r²SCAN single point with band energies, 2 runs (132 atoms, spin-polarised, cell with vacuum): 72 min (16 k-points, bands at 20 k-points) and 1.9 h (48 k-points, bands at 14 k-points) on 32 vCPUs.", "r²SCAN single point with band energies (44 atoms, 18 k-points, bands at 1 k-point, spin-polarised): 1.9 min on 4 vCPUs (AMD EPYC).", "r²SCAN single point with band energies, 2 runs (spin-polarised): 61 s (44 atoms, 32 k-points, bands at 1 k-point) and 98 min (132 atoms, 12 k-points, bands at 14 k-points, cell with vacuum) on 16 vCPUs (AMD EPYC).", "HSE06 single point with band energies (44 atoms, 18 k-points, bands at 1 k-point, spin-polarised): 8.4 min on 32 vCPUs (Intel Xeon).", "HSE06 single point, unfinished, 3 runs (88 atoms, spin-polarised, cell with vacuum): from 20 h (6 k-points) to 20 h (9 k-points) on 32 vCPUs (AMD EPYC), summing to 60 h.", "r²SCAN single point, out of memory, 2 runs (264 atoms, 20 k-points, spin-polarised, cell with vacuum): 11 to 12 s each on 16 vCPUs (AMD EPYC).", "r²SCAN single point, out of memory (264 atoms, 6 k-points, spin-polarised, cell with vacuum): 3 s on 32 vCPUs (AMD EPYC).", "r²SCAN single point, with its SCF unconverged (264 atoms, 6 k-points, spin-polarised, cell with vacuum): 4.6 h on 32 vCPUs (Intel Xeon).", "Together these used 3371 vCPU-hours.", "These runs were for 6 cuts of its faces together."]}}